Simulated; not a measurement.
{"formula": "Sc2Ga2Al", "space_group": "P4/mbm", "property": "electric field gradients and quadrupole couplings", "method": {"name": "r²SCAN", "program": "dft", "known_error": "In our tests on 74 crystals, 83 quadrupole couplings of various elements lay typically 10% from the measured ones, and within 25% four times in five, though small ones can be far off."}, "notes": ["The gradients are for atoms at rest. Vzz is the tensor's principal value of largest size. A coupling is the size of eQVzz/h, for the isotope's tabulated quadrupole moment Q (Stone, IAEA, INDC(NDS)-0833, 2021)."], "caution": "Some of these results are doubtful; see the notes after them.", "structure": {"cell": {"a": 6.703, "c": 4.141}, "sites": [["Sc", "4g", 0.1714, 0.6714, 0], ["Ga", "4h", 0.3691, 0.8691, 0.5], ["Al", "2b", 0, 0, 0.5]], "relaxed_in": "r²SCAN", "starting_structure": "a calculated one from the Alexandria database"}, "values": {"sites": {"Sc": {"Vzz_1e21_V_per_m2": -2.51, "asymmetry": 0.68, "isotope": "45Sc", "quadrupole_coupling_size_MHz": 13.4, "highest_NQR_line_MHz": 2.73}, "Ga": {"Vzz_1e21_V_per_m2": -6.69, "asymmetry": 0.56, "isotope": "69Ga", "quadrupole_coupling_size_MHz": 27.6, "highest_NQR_line_MHz": 14.5}, "Al": {"Vzz_1e21_V_per_m2": 0.08, "asymmetry": 0.0, "Vzz_axis": "along c", "isotope": "27Al", "quadrupole_coupling_size_MHz": 0.266, "highest_NQR_line_MHz": 0.08}}}, "ground_state": {"method": "r²SCAN", "program": "dft", "energy_above_hull_meV_per_atom": 0, "magnetic_order": "none"}, "notes_on_the_results": {"notes": ["At Al, a coarser mesh of k-points changes the gradient by 21%.", "By Löwdin's projections, Al's p orbital along the axis of Vzz holds 0.91 electrons, and the two across it 0.73 each on average. These counts move charge from anions to cations, so they compare only between sites with like neighbours, and to about 0.03 electron. In our tests an imbalance of under 0.2 electron followed the gradient poorly.", "At Sc and Ga, a coarser mesh of k-points may change the gradient by up to a quarter, or by 0.04 × 10²¹ V/m² where it is small."]}, "run_times": {"this_property": ["r²SCAN single point with electric field gradients (10 atoms, 2,106 k-points): 12 s on 16 vCPUs (AMD EPYC).", "r²SCAN single point with electric field gradients (10 atoms, 980 k-points): 21 s on 4 vCPUs (AMD EPYC).", "r²SCAN single point (10 atoms, 504 k-points): 21 s on 4 vCPUs (AMD EPYC).", "Together these used 6.0 vCPU-minutes."]}}